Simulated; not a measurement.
{"formula": "CuTa2O6", "space_group": "P-1", "property": "lattice thermal conductivity", "of": {"temperature_K": 600}, "method": {"name": "the phonons' Boltzmann equation with three-phonon, four-phonon and isotope scattering but none by spins, and wave-like tunnelling between branches, on forces from r²SCAN", "program": "The DFT code, phono3py 4.13 and FourPhonon 1.3, with our own scripts for the force constants", "known_error": "In our test of r²SCAN near 300 K on 44 crystals that are bonded in three dimensions, it lay typically 13% above single crystals' measured values and 50% above polycrystals', and one in ten was off by a factor of 2. None of those was a metal or a magnet, or held hydrogen."}, "notes": ["The crystal is taken as perfectly ordered, and any mixing of its elements on one kind of site, as in a solid solution, would usually lower the conductivity, and greatly if their masses differ widely.", "The conductivity is a mean over directions, for the perfect lattice as it is at 0 K, whether or not that survives to this temperature.", "The force constants were fitted to the forces in 78 randomly displaced supercells, with Born charges found by perturbation theory with PBEsol+U, on the crystal as relaxed in that, with a U of 7 eV on Cu.", "The forces are those of the antiferromagnetic state that was calculated, at 0 K. Heat that the spins carry is left out, and so is their scattering of phonons. That scattering would lower the lattice's part, above all where the spins are disordered. In our test at 300 K, MnF₂, MnO and MnTe, and NiO and Fe₂O₃ with a U, came out at 0.7 to 1.4 times their measured conductivities, but Cr₂O₃ at 3.4 times.", "The strongest bonds set the cubic forces' share, which says little of a loosely held atom.", "The carriers' medians are weighted by the heat that each mode carries, and that of the free path needn't be the product of the other two. These medians follow whichever modes still carry the heat, so more scattering can raise them.", "The carriers' speed along a direction is only its part that way, and the figures that name no direction are of the mean.", "Branches are counted from the lowest at each wavevector.", "The phonons' mesh has 1,287 wavevectors, and a listed mode's share of the heat is that of all its equivalent wavevectors together. The modes nearest Γ also stand for the longer waves that the mesh misses, so their shares, and those of the lowest frequencies, depend on the mesh.", "Tunnelling between branches is in the conductivity, and is left out of the shares of the heat and of the medians.", "An element's sites are numbered in the order in which the structure lists them.", "The heat capacity and the diffusivity too are the vibrations' alone.", "Wavevectors q are in the reciprocal axes of the conventional cell.", "The values leave out spin–orbit coupling.", "The remaining notes are on the crystal's structure and ground state.", "r²SCAN can choose the wrong magnetic order, or give one to a crystal that really has none."], "caution": "The crystal's structure or ground state is in some doubt; see the notes after the results.", "structure": {"cell": {"a": 3.85, "b": 5.157, "c": 6.447, "alpha": 67.7, "beta": 79.51, "gamma": 71}, "sites": [["Cu", "1a", 0, 0, 0], ["Ta", "2i", 0.1672, 0.2759, 0.3627], ["O", "2i", 0.0128, 0.6831, 0.2949], ["O", "2i", 0.241, 0.2029, 0.1032], ["O", "2i", 0.3141, 0.8219, 0.5727]], "relaxed_in": "r²SCAN", "starting_structure": "a calculated one from the Open Quantum Materials Database"}, "values": {"conductivity_W_per_m_K": 4.8, "conductivity_by_axis_W_per_m_K": {"a": 5.8, "b": 5.3, "c": 4.7}, "principal_conductivities_W_per_m_K": [3.3, 4.4, 6.6], "isotopically_pure_conductivity_W_per_m_K": 4.8, "conductivity_in_100_nm_grains_W_per_m_K": 3.7, "conductivity_by_axis_within_one_100_nm_grain_W_per_m_K": {"a": 4.7, "b": 4.0, "c": 3.6}, "frequency_below_which_heat_is_carried_in_100_nm_grains_cm-1": {"50%": 78, "90%": 340}, "percent_of_heat_by_the_lowest_three_branches_in_100_nm_grains": 64, "lattice_thermal_diffusivity_mm2_per_s": 1.6, "isochoric_heat_capacity_MJ_per_m3_K": 3.06, "heat_carriers": {"median_free_path_nm": 16, "median_speed_km_per_s": 2.6, "median_lifetime_ps": 6.0, "percent_of_heat_capacity_that_carries_half_the_heat": 1.4}, "heat_carriers_along_the_best_direction": {"median_speed_km_per_s": 2.1, "median_lifetime_ps": 5.8, "percent_of_heat_capacity_that_carries_half_the_heat": 0.97}, "heat_carriers_along_the_worst_direction": {"median_speed_km_per_s": 1.5, "median_lifetime_ps": 4.2, "percent_of_heat_capacity_that_carries_half_the_heat": 1.5}, "frequency_below_which_heat_is_carried_cm-1": {"50%": 64, "90%": 292}, "percent_of_heat_by_frequency_cm-1": {"0 to 50": 36, "50 to 100": 33, "100 to 150": 8, "150 to 200": 7, "200 to 250": 3, "250 to 300": 3, "300 to 350": 2, "350 to 400": 1, "400 to 450": 1, "450 to 500": 1, "over 500": 4}, "percent_of_heat_by_branch": {"1": 26, "2": 22, "3": 24, "4": 1, "5": 3, "6": 4, "7 to 27": 19}, "modes_that_carry_the_most_heat": [{"branch": 1, "at": "q = (0, 1/11, 0)", "equivalent_wavevectors": 2, "frequency_cm-1": 15, "speed_km_per_s": 2.4, "lifetime_ps": 170, "percent_of_heat": 2.3}, {"branch": 3, "at": "q = (0, 1/11, 0)", "equivalent_wavevectors": 2, "frequency_cm-1": 33, "speed_km_per_s": 5.0, "lifetime_ps": 29, "percent_of_heat": 1.6}, {"branch": 3, "at": "q = (1/13, 0, 0)", "equivalent_wavevectors": 2, "frequency_cm-1": 38, "speed_km_per_s": 5.3, "lifetime_ps": 22, "percent_of_heat": 1.6}, {"branch": 3, "at": "q = (1/13, 1/11, 0)", "equivalent_wavevectors": 2, "frequency_cm-1": 41, "speed_km_per_s": 5.4, "lifetime_ps": 20, "percent_of_heat": 1.4}, {"branch": 1, "at": "q = (1/13, 0, 0)", "equivalent_wavevectors": 2, "frequency_cm-1": 15, "speed_km_per_s": 2.6, "lifetime_ps": 71, "percent_of_heat": 1.3}, {"branch": 3, "at": "q = (1/13, 1/11, 1/9)", "equivalent_wavevectors": 2, "frequency_cm-1": 54, "speed_km_per_s": 6.1, "lifetime_ps": 13, "percent_of_heat": 1.2}, {"branch": 3, "at": "q = (0, 0, 1/9)", "equivalent_wavevectors": 2, "frequency_cm-1": 31, "speed_km_per_s": 5.2, "lifetime_ps": 19, "percent_of_heat": 1.2}, {"branch": 3, "at": "q = (0, 1/11, 1/9)", "equivalent_wavevectors": 2, "frequency_cm-1": 42, "speed_km_per_s": 5.7, "lifetime_ps": 15, "percent_of_heat": 1.1}], "heat_capacity_weighted_anharmonic_linewidth_percent_of_frequency": 3.7, "cubic_forces_at_classical_thermal_displacements_percent_of_harmonic": 20, "four_phonon_percent_of_heat_carrying_phonons_scattering": 11, "tunnelling_percent_of_conductivity": 9}, "ground_state": {"method": "r²SCAN", "program": "dft", "energy_above_hull_meV_per_atom": 62, "magnetic_order": "antiferromagnetic"}, "notes_on_the_results": {"notes": ["The direction of the lowest principal value lies 22° from the normal to a and b.", "The conductivity would be 12% higher without four-phonon scattering, and unchanged in the relaxation-time approximation.", "Our own correction for the longest sound waves, which phono3py's mesh samples poorly, gives 10% of the conductivity.", "The grains' walls are taken to scatter every phonon. The conductivity in grains includes 0.45 W/(m K) of tunnelling, which was calculated again with the walls' scattering added to the modes' widths. The values by axis within one grain include tunnelling.", "Tunnelling isn't calculated again for the mean values without four-phonon scattering and with one isotope of each element, but is held at 0.45 W/(m K).", "By the fitted force constants, the lowest optical mode at Γ is 120 cm⁻¹, moving the atoms mostly along a, with 78% of its kinetic energy on Cu and 17% on Ta; and the lowest mode of the waves that double the cell, at q = (1/2, 0, 1/2), is 29 cm⁻¹, with 59% of its kinetic energy on Cu and 31% on O (19% on O2). Under 40 cm⁻¹ the fit can be off by tens of cm⁻¹, and can hide a weak instability. A mode can be low because its atoms are heavy, so these shares needn't show which atom is held most loosely.", "A separate calculation of its harmonic spectrum, by frozen waves, found no imaginary mode at its own wavevectors.", "The remaining notes are on the crystal's structure and ground state.", "Another structure of this formula, one from OQMD in space group Pmmm, lies 60 meV per atom below the crystal.", "Another structure of this formula, one from the Materials Project in space group P4_2/mnm, lies 22 meV per atom below the crystal.", "A non-collinear magnetic order, of which none was calculated, is likely to be lower.", "Without a U, the gap in r²SCAN of a compound with moments on an open d shell can be several times too narrow."]}, "run_times": {"this_property": ["Drawing of randomly displaced supercells: 2 s on 4 vCPUs (AMD EPYC).", "r²SCAN single point, 82 runs (spin-polarised): from 16 s (54 atoms, 12 k-points) to 1.8 min (90 atoms, 12 k-points) on 16 vCPUs, summing to 66 min.", "PBEsol+U single point, 4 runs (18 atoms, spin-polarised): from 9 s to 23 s (both of those: 40 k-points) on 4 vCPUs, summing to 61 s.", "PBEsol+U single point (18 atoms, 196 k-points, spin-polarised): 22 s on 16 vCPUs (Intel Xeon).", "PBEsol+U search for the lowest filling of the orbitals, 2 runs (18 atoms, 12 k-points, spin-polarised, light settings): 8 to 27 s each on 4 vCPUs (Intel Xeon).", "PBEsol+U relaxation (18 atoms, 40 k-points, spin-polarised, 6 steps): 8 s on 16 vCPUs (AMD EPYC).", "PBEsol+U single point with band energies, 3 runs (18 atoms, 196 k-points, spin-polarised): from 19 s (bands at 53 k-points) to 26 s (bands at 30 k-points) on 16 vCPUs (Intel Xeon), summing to 70 s.", "PBEsol+U DFPT permittivity and Born charges with their ground state (18 atoms, 80 k-points, further k-points of its own for the field's response, spin-polarised): 41 s on 16 vCPUs (Intel Xeon).", "phono3py and FourPhonon, phonon Boltzmann transport with three-phonon scattering and randomly sampled four-phonon processes, after a fit of force constants to given forces (9 atoms, 1,287 three-phonon q-points): 8.1 min on 16 vCPUs (Intel Xeon).", "Together these used 21 vCPU-hours."]}}